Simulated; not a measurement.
{"formula": "HgIn4P4S", "space_group": "R3m", "property": "point defect", "of": {"defect": "Sn on In's site", "site": ["In", "3a", 0, 0, 0.3976]}, "method": {"name": "DD-RSH-CAM supercell at one k-point, with the atoms held where r²SCAN+rVV10 left them after a search in PBEsol, and corrected for its size", "program": "VASP 6.6.1, with our DFT code for the band gap and the permittivities, and pydefect 0.10.1 for the correction", "known_error": "Seventeen donors' levels were 0.19 eV from measured ones on average, but the six deeper than 0.1 eV were 0.4 off and the worst 1.7."}, "notes": ["Charges from +1 to −1 were calculated, in a supercell of 70 atoms whose images lie 11.0 Å apart. There, at one mean-value k-point, away from Γ, VASP relaxed twelve defect structures with PBEsol, and then, with r²SCAN+rVV10, the best at each charge that the defect held. A relaxation stops, often at its first step in the second functional, once it is predicted to gain under 4 meV more in the first or 8 meV in the second, and that gain is counted. One that runs out of steps may have up to 50 meV left. The size correction (after Kumagai and Oba) uses a static permittivity of 13.1 to 15.1 by axis. Of three sites it is on the one that is lowest at a charge of +1, by 0.13 and 0.31 eV in PBEsol. Its other charges were started only there, and on another site its levels may differ. Of the four sites that In has, only three were calculated.", "Only the nearest neighbours are listed, so longer bonds may be left out.", "A shallow level's depth isn't the hybrid's own, since the model takes its mass and permittivity from the study in r²SCAN.", "The remaining notes are on the crystal's structure and ground state.", "Without spin–orbit coupling, a narrow gap in r²SCAN+rVV10 of a compound of Sb, Te, Hg or Tl can be too wide as well as too narrow."], "caution": "Some of these results are doubtful; see the notes after them.", "values": {"host_band_gap_eV": 1.24, "stable_charges": [1, 0], "transition_levels": [{"charges": "+1/0", "above_valence_band_eV": 1.24, "below_conduction_band_eV": 0.0, "kind": "shallow donor"}]}, "structure": {"cell": {"a": 4.158, "c": 51.099}, "sites": [["Hg", "3a", 0, 0, 0], ["In", "3a", 0, 0, 0.1974], ["In", "3a", 0, 0, 0.3976], ["In", "3a", 0, 0, 0.5969], ["In", "3a", 0, 0, 0.7975], ["P", "3a", 0, 0, 0.0481], ["P", "3a", 0, 0, 0.2474], ["P", "3a", 0, 0, 0.4477], ["P", "3a", 0, 0, 0.8475], ["S", "3a", 0, 0, 0.6455]], "relaxed_in": "r²SCAN+rVV10", "starting_structure": "a calculated one, made by putting other elements into a structure from the Materials Project or the Crystallography Open Database and relaxing it with the learned potential PET-OMat"}, "ground_state": {"method": "r²SCAN+rVV10", "program": "our DFT code", "energy_above_hull_meV_per_atom": 26, "magnetic_order": "none"}, "notes_on_the_results": {"notes": ["VASP then ran DD-RSH-CAM on two of the defect's structures and on the perfect cell, with the atoms held. Those are the states that were stable in r²SCAN or might become so, and the hybrid hasn't tested any other charge. The valence-band top is the perfect cell's highest level, moved by r²SCAN's step from its k-point to the true top, and the gap of 1.2 eV is DD-RSH-CAM's by our DFT code. These values leave out spin–orbit coupling, which narrows the ground state's gap by 0.04 eV. DD-RSH-CAM's share of exact exchange falls from 100% at short range to 11% at long range, which is the inverse of the crystal's electronic permittivity, and is half way between at 0.4 Å.", "As the Fermi level rises through the gap, the defect's charge goes from +1 to 0. (+1/0) is shallow: no deeper state of its electron was found, and a hydrogen-like model with a calculated band mass of 0.098 free-electron masses binds it by under 0.01 eV. No negative state was found to be stable in the gap.", "Counting from the valence-band top, the study from r²SCAN+rVV10's energies, in HSE06's gap of 1.2 eV, has (+1/0) shallow, under 0.01 eV from the conduction-band bottom by a hydrogen-like model.", "At a charge of +1, it has 4 P at 2.52 Å, where In had 4 P at 2.54 Å.", "At a charge of −1 the extra electrons spread widely from each of the search's usual starting structures that settled in PBEsol, whose conduction band lies too low. So four distorted starting structures were relaxed again at a k-point where that band lies 0.28 eV higher. The lowest structure that kept those electrons localised wasn't the best at that charge back at the usual k-point. A DX centre isn't ruled out."]}, "run_times": {"this_property": ["Our DFT code, r²SCAN DFPT permittivity and Born charges with their ground state (10 atoms, 196 k-points, further k-points of its own for the field's response): 1.8 min on 16 vCPUs (AMD EPYC).", "Our DFT code, RPA@r²SCAN dielectric matrix at one q-point with its ground state (10 atoms, 4 k-points, 1,064 empty bands, 150 eV screening cutoff): 19 s on 16 vCPUs (AMD EPYC).", "Our DFT code, DD-RSH-CAM single point (10 atoms, 100 k-points): 35 min on 16 vCPUs (AMD EPYC).", "Our DFT code, DD-RSH-CAM's screened stand-in single point with band energies (10 atoms, 100 k-points, bands at 1 k-point): 37 min on 16 vCPUs (AMD EPYC).", "Our DFT code, r²SCAN single point, 2 runs (10 atoms): 12 s (49 k-points) and 19 s (196 k-points) on 4 vCPUs (AMD EPYC).", "Our DFT code, r²SCAN single point with band energies, 2 runs (10 atoms, 121 k-points): 11 s (bands at 3 k-points) and 28 s (bands at 72 k-points) on 4 vCPUs (AMD EPYC).", "Our DFT code, HSE06 single point with band energies (10 atoms, 100 k-points, bands at 1 k-point): 29 min on 16 vCPUs (AMD EPYC).", "Our DFT code, r²SCAN single point with band energies (10 atoms, 100 k-points, bands at 4 k-points): 9 s on 4 vCPUs (AMD EPYC).", "Our DFT code, r²SCAN DFPT Γ-point phonons, permittivity and Born charges with their ground state (10 atoms, 121 k-points, 800-point k-mesh for the density and further k-points of its own for the field's response): 1.8 min on 16 vCPUs (AMD EPYC).", "pydefect, finite-size charge corrections, 15 runs: 2 to 4 s each on 4 vCPUs, summing to 46 s.", "Its runs, timed or not, include those on the perfect crystal, and the semilocal search for the defect's structures."]}}